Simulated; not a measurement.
{"formula": "BeCdGe2P4", "space_group": "I-4", "property": "point defect", "of": {"defect": "Al on Ge's site", "site": ["Ge", "2b", 0, 0, 0.5]}, "method": {"name": "HSE06 supercell at one k-point, with the atoms held where r²SCAN left them after a search in PBEsol, and corrected for its size", "program": "VASP 6.6.1, with our DFT code for the band gap and the permittivities, and pydefect 0.10.1 for the correction"}, "notes": ["Charges from +1 to −1 were calculated, in a supercell of 48 atoms whose images lie 10.1 Å apart. There, at one mean-value k-point, away from Γ, VASP relaxed nine defect structures with PBEsol, and then, with r²SCAN, the best at each charge that the defect held. A relaxation stops, often at its first step in the second functional, once it is predicted to gain under 4 meV more in the first or 8 meV in the second, and that gain is counted. One that runs out of steps may have up to 50 meV left. The size correction (after Kumagai and Oba) uses a static permittivity of 12.0 to 12.4 by axis. Of two sites it is on the one that is lowest at a charge of −1, by 0.27 eV in PBEsol. Its other charges were started only there, and on another site its levels may differ.", "Only the nearest neighbours are listed, so longer bonds may be left out.", "A shallow level's depth isn't the hybrid's own, since the model takes its mass and permittivity from the study in r²SCAN.", "The remaining notes are on the crystal's structure and ground state.", "The gap in r²SCAN is typically 20 to 30% too narrow, by our tests."], "caution": "Some of these results are doubtful; see the notes after them.", "structure": {"cell": {"a": 5.444, "c": 10.735}, "sites": [["Be", "2a", 0, 0, 0], ["Cd", "2c", 0, 0.5, 0.25], ["Ge", "2b", 0, 0, 0.5], ["Ge", "2d", 0, 0.5, 0.75], ["P", "8g", 0.2247, 0.2538, 0.8854]], "relaxed_in": "r²SCAN", "starting_structure": "a calculated one from the Open Quantum Materials Database"}, "values": {"host_band_gap_eV": 1.72, "stable_charges": [0, -1], "transition_levels": [{"charges": "0/-1", "above_valence_band_eV": 0.04, "below_conduction_band_eV": 1.68, "kind": "shallow acceptor"}]}, "ground_state": {"method": "r²SCAN", "program": "our DFT code", "energy_above_hull_meV_per_atom": 44, "magnetic_order": "none"}, "notes_on_the_results": {"notes": ["VASP then ran HSE06 on two of the defect's structures and on the perfect cell, with the atoms held. Those are the states that were stable in r²SCAN or might become so, and the hybrid hasn't tested any other charge. The valence-band top is the perfect cell's highest level, moved by r²SCAN's step from its k-point to the true top, and the gap of 1.7 eV is HSE06's by our DFT code.", "As the Fermi level rises through the gap, the defect's charge goes from 0 to −1. (0/−1) is shallow: no deeper state of its hole was found, and a hydrogen-like model with a calculated band mass of 0.39 free-electron masses binds it by roughly 0.036 eV. No positive state was found to be stable in the gap.", "Counting from the valence-band top, the study from r²SCAN's energies, in the same gap, has (0/−1) shallow, about 0.036 eV from the valence-band top by a hydrogen-like model.", "At a charge of −1, it has 4 P at 2.36 Å, where Ge had 4 P at 2.36 Å.", "In HSE06 some of the charge is in a band at a charge of 0, so that state is left out.", "These further numbers aren't settled. A state at a charge of 0 isn't counted, since some of the charge is in a band. If it is counted, then by HSE06's own states, at 0 and −1, (0/−1) lies 0.22 eV above the valence-band top. The energy of so spread a hole depends on the cell. At its one k-point, the perfect crystal's highest filled level lies 0.15 eV below the valence-band top, and the hole gains up to 0.14 eV by exchange with itself."], "on_the_method": {"known_error": "Only two deep acceptors' levels were checked, which were 0.06 and 0.13 eV deeper than measured."}}, "run_times": {"this_property": ["Our DFT code, r²SCAN single point (8 atoms, 75 k-points): 9 s on 4 vCPUs (Intel Xeon Platinum 8259CL).", "Our DFT code, HSE06 single point with band energies (8 atoms, 5×5×5 k-mesh, bands at 4 k-points): 77 s on 16 vCPUs (Intel Xeon).", "Our DFT code, r²SCAN single point with band energies (8 atoms, 128 k-points, bands at 4 k-points): 9 s on 4 vCPUs (Intel Xeon).", "Our DFT code, r²SCAN DFPT Γ-point phonons, permittivity and Born charges with their ground state (8 atoms, 5×5×5 k-mesh, further k-points of its own for the field's response): 23 s on 16 vCPUs (AMD EPYC).", "pydefect, finite-size charge corrections, 9 runs: 2 s each on 4 vCPUs (AMD EPYC), summing to 18 s.", "Its runs, timed or not, include those on the perfect crystal, and the semilocal search for the defect's structures."]}}